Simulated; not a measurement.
{"series": "Capture at the (-2/-3) level of a vacancy on an anion's site, in several hosts", "what_changes": "the host", "about": "These values are gathered from the members' own records, and the series may have further members that aren't given here. A pair of members is compared in the methods that have both. The methods disagree on it if two put it in opposite orders, each by more than any stated margin, and it's otherwise too close to tell if one is within that margin. Signs are counted likewise. A percentage is null where the mean size is within the margin. Agreement between methods doesn't show that they're right.", "quantities": [{"quantity": "the level above the valence band, in eV", "methods_and_checks": ["DFT, in supercells of 120 to 224 sites, with the screened hybrid HSE06, r²SCAN with 1/ε∞ of exact exchange (DD-r²SCAN), the middle-range hybrid HISS and plain r²SCAN. Each has its own band edges and its own curves, along the line between the two charges' minima. A small v is a vacancy. HSE06's levels passed their lab check, missing 55 measured ones, mostly in Si, Ge and GaN, by 0.13 eV on average (10% of the gap), while HISS's and r²SCAN's failed it. HSE06's differences within a host missed by 0.14 eV, nearly their own mean size, its only three in oxides were about 0.4 eV too shallow, and no gate oxide or silicon nitride was checked."], "members": [{"member": "v_P in zinc-blende GaP", "note": "-2 is never the stable charge. Its own record has further notes. The search for starts, in HSE06 or r²SCAN, met a state well under its own lowest v_P(-3), at this charge or another, in which the host had rearranged further or another defect had formed. That state wasn't taken as a start.", "HSE06": 2.04, "DD-r²SCAN": 2.07, "r²SCAN": 1.73}, {"member": "v_N in β-Si₃N₄", "note": "It lies on site 2 of N's 2 kinds (3 Si at a mean 1.74 Å in the crystal). Its own record has further notes.", "HSE06": 5.39, "DD-r²SCAN": 6.13, "HISS": 6.09, "r²SCAN": 4.81}, {"member": "v_O in hafnon, HfSiO₄", "note": "Its own record has further notes.", "HSE06": 6.69, "DD-r²SCAN": 7.51, "HISS": 7.54, "r²SCAN": 5.74}, {"member": "v_O in wurtzite BeO", "note": "-3 is never the stable charge. Its own record has further notes.", "HSE06": 8.89, "DD-r²SCAN": 10.07, "HISS": 9.67, "r²SCAN": 8.04}], "agreement": {"margin": 0.03, "all methods": {"on_each_member's_sign": {"agree": 4, "disagree": 0}, "on_each_pair's_order": {"agree": 6, "disagree": 0}}, "DD-r²SCAN against HSE06": {"on_each_member's_sign": {"agree": 4, "disagree": 0}, "on_each_pair's_order": {"agree": 6, "disagree": 0}, "mean_difference": 0.692, "mean_absolute_difference_as_percent_of_the_mean_size": 12.0, "mean_absolute_difference_in_changes_between_members_as_percent_of_their_mean_size": 16.2}, "r²SCAN against HSE06": {"on_each_member's_sign": {"agree": 4, "disagree": 0}, "on_each_pair's_order": {"agree": 6, "disagree": 0}, "mean_difference": -0.673, "mean_absolute_difference_as_percent_of_the_mean_size": 11.7, "mean_absolute_difference_in_changes_between_members_as_percent_of_their_mean_size": 10.0}, "HISS against HSE06": {"on_each_member's_sign": {"agree": 3, "disagree": 0}, "on_each_pair's_order": {"agree": 3, "disagree": 0}, "mean_difference": 0.777, "mean_absolute_difference_as_percent_of_the_mean_size": 11.1, "mean_absolute_difference_in_changes_between_members_as_percent_of_their_mean_size": 4.3}}}, {"quantity": "the mean of the two charges' relaxation energies, in eV", "methods_and_checks": ["DFT, in supercells of 120 to 224 sites, with the screened hybrid HSE06, r²SCAN with 1/ε∞ of exact exchange (DD-r²SCAN), the middle-range hybrid HISS and plain r²SCAN. Each has its own band edges and its own curves, along the line between the two charges' minima. A small v is a vacancy. These missed their lab check: 20 in HSE06, mostly in GaN, were too large by 0.17 eV on average (53% of their mean), as an offset and not a factor, though changes within a host were good to 28%."], "members": [{"member": "v_P in zinc-blende GaP", "note": "-2 is never the stable charge. Its own record has further notes.", "HSE06": 0.45, "DD-r²SCAN": 0.44, "r²SCAN": 0.39}, {"member": "v_N in β-Si₃N₄", "note": "It lies on site 2 of N's 2 kinds (3 Si at a mean 1.74 Å in the crystal). Its own record has further notes.", "HSE06": 0.98, "DD-r²SCAN": 1.03, "HISS": 1.08, "r²SCAN": 0.93}, {"member": "v_O in hafnon, HfSiO₄", "note": "Its own record has further notes.", "HSE06": 0.88, "DD-r²SCAN": 0.93, "HISS": 0.94, "r²SCAN": 0.81}, {"member": "v_O in wurtzite BeO", "note": "-3 is never the stable charge. Its own record has further notes.", "HSE06": 1.8, "DD-r²SCAN": 1.92, "HISS": 1.92, "r²SCAN": 1.78}], "agreement": {"margin": 0.03, "all methods": {"on_each_member's_sign": {"agree": 4, "disagree": 0}, "on_each_pair's_order": {"agree": 6, "disagree": 0}}, "DD-r²SCAN against HSE06": {"on_each_member's_sign": {"agree": 4, "disagree": 0}, "on_each_pair's_order": {"agree": 6, "disagree": 0}, "mean_difference": 0.0525, "mean_absolute_difference_as_percent_of_the_mean_size": 5.6, "mean_absolute_difference_in_changes_between_members_as_percent_of_their_mean_size": 9.4}, "r²SCAN against HSE06": {"on_each_member's_sign": {"agree": 4, "disagree": 0}, "on_each_pair's_order": {"agree": 6, "disagree": 0}, "mean_difference": -0.05, "mean_absolute_difference_as_percent_of_the_mean_size": 4.9, "mean_absolute_difference_in_changes_between_members_as_percent_of_their_mean_size": 3.9}, "HISS against HSE06": {"on_each_member's_sign": {"agree": 3, "disagree": 0}, "on_each_pair's_order": {"agree": 3, "disagree": 0}, "mean_difference": 0.0933, "mean_absolute_difference_as_percent_of_the_mean_size": 7.7, "mean_absolute_difference_in_changes_between_members_as_percent_of_their_mean_size": 6.5}}}, {"quantity": "the classical barrier to capturing an electron, in eV, where the level is in the gap and the curves give one under 2.5", "methods_and_checks": ["DFT, in supercells of 120 to 224 sites, with the screened hybrid HSE06, r²SCAN with 1/ε∞ of exact exchange (DD-r²SCAN), the middle-range hybrid HISS and plain r²SCAN. Each has its own band edges and its own curves, along the line between the two charges' minima. A small v is a vacancy. These missed their lab check: half of 16 in HSE06 were 0.12 to 2.3 eV where the measured activation energy is under 0.09, so a high one doesn't show that the real capture is slow."], "members": [{"member": "v_P in zinc-blende GaP", "note": "-2 is never the stable charge. Its own record has further notes.", "HSE06": 0.03, "DD-r²SCAN": 0.02, "r²SCAN": 0.05}, {"member": "v_N in β-Si₃N₄", "note": "It lies on site 2 of N's 2 kinds (3 Si at a mean 1.74 Å in the crystal). Its own record has further notes.", "HSE06": 0.09, "DD-r²SCAN": 0.01, "HISS": 0.06}, {"member": "v_O in hafnon, HfSiO₄", "note": "Its own record has further notes.", "HSE06": 0.03, "DD-r²SCAN": 0.01, "HISS": 0.02}, {"member": "v_O in wurtzite BeO", "note": "-3 is never the stable charge. Its own record has further notes.", "DD-r²SCAN": 0.01, "HISS": 0.03}]}]}